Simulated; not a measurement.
{"formula": "RbInCr2O8", "space_group": "C2/m", "property": "refractive index and optical absorption", "method": {"name": "r²SCAN by independent particles, moved to HSE06's gap, without excitons, local fields, phonons or spin–orbit coupling", "program": "dft", "known_error": "In our tests on 54 crystals with direct gaps over 1.2 eV, it missed the refractive index measured below the gap by 3% on average, while Abbe numbers were about a quarter too high, and absorption near the edge was often only half the measured."}, "notes": ["The chromate ion also absorbs light below this gap, by an excitation within the ion, so the gap is no edge of absorption. The onsets and the Abbe number are then too high, and the index too low.", "The onsets share the error of HSE06's gap. We have no test on chromates, and in our tests on 35 oxides of other early transition metals with wide gaps, HSE06 lay 1.0 eV above the measured edge of absorption on average.", "Coordinates of k are in the reciprocal axes of the conventional cell.", "The remaining notes are on the crystal's structure and ground state.", "In a chromate or an alkali metal's vanadate, the gap in r²SCAN can be too wide, as four were by 15 to 23% in our tests."], "values": {"refractive_index_at_long_wavelengths": 1.92, "electronic_permittivity": 3.68, "refractive_index_at_589_nm": 1.99, "refractive_index_at_589_nm_by_polarisation": {"nearly perpendicular to the bc plane": 1.96, "along b": 1.99, "at 10° from c": 2.01}, "birefringence_at_long_wavelengths": 0.055, "birefringence_at_589_nm": 0.057, "abbe_number": 17, "onset_of_direct_absorption_at_1_per_μm_eV": 4.09, "onset_above_band_gap_eV": 0.16, "onset_of_direct_absorption_at_10_per_μm_eV": 4.13, "direct_absorption_at_589_nm_per_μm": 0, "efficiency_of_an_ideal_solar_cell_0.5_μm_thick_by_direct_absorption_percent": 0.0}, "structure": {"cell": {"a": 8.822, "b": 5.66, "c": 8.187, "beta": 95.96}, "sites": [["Rb", "2a", 0, 0, 0], ["In", "2c", 0, 0, 0.5], ["Cr", "4i", 0.3807, 0, 0.704], ["O", "4i", 0.2421, 0, 0.5547], ["O", "4i", 0.3181, 0, 0.8801], ["O", "8j", 0.0138, 0.2588, 0.3116]], "relaxed_in": "r²SCAN", "starting_structure": "a calculated one from the Alexandria database"}, "ground_state": {"method": "r²SCAN", "program": "dft", "energy_above_hull_meV_per_atom": 0, "magnetic_order": "none"}, "notes_on_the_results": {"notes": ["Every transition is moved up by 1.14 eV, which makes the least direct gap 4.09 eV, as in HSE06. The band gap in HSE06 is 3.93 eV, and without phonons nothing is absorbed between the two.", "The transition across r²SCAN's least direct gap, at a point near k = (1, 0.17, 0), is weak: its Kane energy 2|p|²/m is 0.48 eV, as a mean over polarisations. No transition at that point up to 3.0 eV higher has a mean Kane energy of 1 eV. But absorption is strong just above that gap, so the transition across the least direct gap doesn't describe the edge.", "Some polarisation reaches 1 per μm at 4.09 eV, and at 4.31 eV all of them do, a spread of 0.21 eV. The first polarisation lies at 28° from a and the last at 40° from c, 84° apart.", "Up to 11 eV, the mean ε₂, smoothed by 0.1 eV, has 6 peaks, of which the lowest in energy and the most prominent are 5.3 at 4.8 eV, 4.9 at 6.8 eV, 4.9 at 8.0 eV and 2.7 at 9.5 eV."]}, "run_times": {"this_property": ["HSE06 single point with band energies (12 atoms, 48 k-points, bands at 8 k-points): 16 s on 16 vCPUs (AMD EPYC).", "r²SCAN single point with independent-particle optics (12 atoms, 96 k-points, 48-point k-mesh for the optics, 101 bands, k·p interpolation between the k-points): 50 s on 4 vCPUs (AMD EPYC).", "r²SCAN single point with independent-particle optics (12 atoms, 96 k-points, 1 k-point for the optics, 31 empty bands): 16 s on 4 vCPUs (AMD EPYC).", "Together these used 8.7 vCPU-minutes."]}}